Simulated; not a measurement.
{"formula": "PdTiO4", "space_group": "I4_1md", "property": "point defect", "of": {"defect": "interstitial Ti"}, "method": {"name": "r²SCAN supercell at one k-point, searched from several starting structures in PBEsol, relaxed in VASP, given its energies by single points in our DFT code, corrected for its size, and set against HSE06's band edges", "program": "VASP 6.6.1 for the supercells' structures, with our DFT code for their energies, our DFT code for the band edges and the permittivity, and pydefect 0.10.1 for the correction", "known_error": "This sort of defect wasn't checked systematically, but donors' levels deeper than 0.1 eV were 0.4 eV from measured ones on average, and anion vacancies' 0.6 eV; formation energies were 0.5 eV off for Schottky and Frenkel pairs, nearly all in halides, and a like calculation of neutral oxygen vacancies was 0.8 eV off. All those tests but the oxygen vacancies' had VASP's energies for the supercells, and not our DFT code's. The cells weren't relaxed again in our DFT code, which would usually change the energies only slightly. A capture's relaxation and emission peak are more sensitive to that."}, "notes": ["Charges from +4 to +2 were calculated, in a supercell of 96 atoms whose images lie 11.0 Å apart. There, at one mean-value k-point, away from Γ, VASP relaxed nine defect structures with PBEsol, and then, with r²SCAN, the best at each charge that the defect held. A relaxation stops, often at its first step in the second functional, once it is predicted to gain under 4 meV more in the first or 8 meV in the second, and that gain is counted. One that runs out of steps may have up to 50 meV left. The size correction (after Kumagai and Oba) uses a static permittivity of 30 to 51 by axis.", "By these energies the crystal can't form from O₂ at 1000 K and 1 bar (−1.10 eV for O), so, of the growths that its competing phases allow, the one that needs the least of that gas is taken, whether or not it is the best. These energies put the crystal 27 meV per atom above its competing phases of other formulas, which is within the functional's error, so it is taken as level with them, which narrows the chemical potentials' range or fixes them. From its element at 0 K, whatever else that would form, it costs 9.69 eV less.", "Each charge's spin was chosen at a k-point that splits degenerate levels, and in PBEsol unless another came close there, so a higher one may be the true one. Only its likeliest places were calculated, so a lower one may have been missed. Only the nearest neighbours are listed, so longer bonds may be left out."], "caution": "Some of these results are doubtful; see the notes after them.", "structure": {"cell": {"a": 6.477, "c": 6.044}, "sites": [["Pd", "4a", 0, 0, 0], ["Ti", "4a", 0, 0, 0.4919], ["O", "8b", 0, 0.305, 0.5038], ["O", "8b", 0, 0.306, 0.99]], "relaxed_in": "r²SCAN", "starting_structure": "a calculated one from the Alexandria database"}, "values": {"host_band_gap_eV": 2.16, "stable_charges": [4, 2], "further_charges_may_be_stable": true, "transition_levels": [{"charges": "+4/+2", "above_valence_band_eV": 1.45, "below_conduction_band_eV": 0.71}], "formation_energy_with_fermi_level_at_valence_band_top_eV": {"+4": -2.7, "+3": -1.16, "+2": 0.19}, "formation_energy_with_fermi_level_in_mid_gap_eV": 1.61, "growth_for_these_energies": {"chemical_potentials_from_elements_at_0_K_eV": {"Ti": -9.69}, "in_equilibrium_with": ["the phases into which the crystal would decompose, in its place", "solid PdO₂ (structure by analogy)", "solid TiO₂ from the Materials Project", "solid Pd₂O₃ from OQMD"]}, "capture_of_a_carrier": {"charge_before": 2, "captures": "hole", "zero_phonon_line_eV": 1.35, "relaxation_energy_eV": null, "mean_phonon_energy_meV": null, "huang_rhys_factor": null, "classical_barrier_to_nonradiative_capture_eV": null, "emission_peak_if_radiative_eV": null, "emission_width_at_300_K_eV": null}}, "ground_state": {"method": "r²SCAN", "program": "our DFT code", "energy_above_hull_meV_per_atom": 27, "magnetic_order": "none"}, "notes_on_the_results": {"notes": ["Aligned by the mean electrostatic potential, HSE06's valence-band top lies 0.95 eV below r²SCAN's, and its conduction-band bottom 0.40 eV above r²SCAN's, whose gap is 0.81 eV with the supercell's settings. Unless it is said below, a deep level stays put while those edges move, so its depth changes by that edge's shift.", "The formation energies and levels are from single points in our DFT code with r²SCAN, at the same k-point, on the structures that VASP relaxed: the perfect cell's and the defect's at charges of +4, +3 and +2, and also as the trapped electron distorts it. The elements' energies are our DFT code's too, as the chemical potentials are. The structures, the spins, the orbitals that decide which states count, the band masses and the relaxation that follows a capture are VASP's. So are r²SCAN's own gap and band edges above.", "The level (+4/+2) takes more than one electron at once, but there the charge +3 lies 0.10 eV higher, so near that a negative U isn't shown. It isn't known whether the defect can turn negative.", "At a charge of +4, it has 6 O at 1.87 to 2.07 Å. At a charge of +2, it has 4 O at 1.83 to 1.94 Å, and one Pd atom has moved 1.1 Å away from it.", "At a charge of +2 the defect can capture a hole from the valence-band top, which frees 1.35 eV. The energy that the atoms then give to phonons is uncertain, since before they move the captured carrier may lie partly in a band, so it isn't given, and nor is what follows from it. Any error in HSE06's gap passes into these energies. This capture is at the level (+3/+2), 1.35 eV above the valence-band top and 0.81 eV below the conduction-band bottom. That isn't among the levels above, since the state at a charge of +3 misses being stable by 0.10 eV where it comes nearest. In that state, with one unpaired electron and 52% of the atoms' spin on one Pd, it has 4 O at 1.83 to 1.92 Å, and one Pd atom has moved 1.2 Å away from it. Transitions within Ti's own d or f shells weren't calculated.", "Where Ti has a partly filled d or f shell, its levels are less sure, since r²SCAN misplaces such a shell. Not every starting structure settled in the search for a distortion that traps an electron at a charge of +4, so a lower state at a charge of +3 may have been missed.", "These further numbers aren't settled. With a calculated band mass of 0.88 free-electron masses, a hydrogen-like model would bind the electron at a charge of +1 by roughly 0.026 eV.", "Whether a charge more negative than +2 is stable isn't known, since that turns on an energy that this method can't give.", "These numbers aren't settled, and are only for information. With the Fermi level at the valence-band top, the formation energy came out at 2.32 eV or less at a charge of +1 and 4.47 eV or less at 0. A bound isn't a run's energy, but that of the next charge with a weakly bound carrier added.", "With the Fermi level less than 0.68 eV above the valence-band top its energy is below zero, so it would form until it had pushed the Fermi level back.", "The remaining notes are on the crystal's structure and ground state.", "In our tests on compounds of Rh, Ir, Pd, Pt or Au with oxygen or a halogen, so narrow a gap in r²SCAN was typically 45 to 65% narrower than HSE06's, which may itself be too wide."]}, "run_times": {"this_property": ["Our DFT code, r²SCAN single point (12 atoms, 72 k-points): 9 s on 4 vCPUs (Intel Xeon).", "Our DFT code, HSE06 single point with band energies (12 atoms, 5×5×5 k-mesh, bands at 5 k-points): 54 s on 16 vCPUs (Intel Xeon).", "Our DFT code, r²SCAN single point with band energies (12 atoms, 192 k-points, bands at 4 k-points): 11 s on 4 vCPUs (Intel Xeon).", "Our DFT code, r²SCAN DFPT Γ-point phonons, permittivity and Born charges with their ground state (12 atoms, 192 k-points, further k-points of its own for the field's response): 56 s on 16 vCPUs (Intel Xeon).", "pydefect, finite-size charge corrections, 18 runs: 2 to 4 s each on 4 vCPUs, summing to 39 s.", "Our DFT code, r²SCAN single point, 5 runs (1 k-point): from 48 s (97 atoms, charged cell) to 3.2 min (97 atoms, spin-polarised, charged cell) on 4 vCPUs (Intel Xeon), summing to 8.7 min.", "Our DFT code, r²SCAN single point with band energies (12 atoms, 192 k-points, bands at 18 k-points): 27 s on 4 vCPUs (Intel Xeon).", "Its runs, timed or not, include those on the perfect crystal, and any on an element, but not those behind its hull of competing phases."]}}